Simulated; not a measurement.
{"formula": "Ti3NbGa", "space_group": "P2_1/m", "property": "orbital make-up of the electronic states", "method": {"name": "r²SCAN, with Löwdin's projections of the states", "program": "our DFT code", "known_error": "In our tests on 61 crystals, our DFT code and VASP agreed within 0.05 eV on a centre and 1 point on a share nine times in ten, but another choice of orbitals often changes a share by 10 to 60% of itself, and typically moves a centre by 0.1 eV, or by 0.3 for an early metal's d and 0.7 for a metal's p."}, "notes": ["Our DFT code projects the states on free atoms' orbitals, made orthogonal by Löwdin's method, and our own script averages over energy, so counts and shares are approximate.", "A shell's centre is the mean energy of the middle 80% of its filled states, over all its element's atoms, and its marks are the means around their 10% and 90% points. Its count includes its share of the bonds, so a formally empty shell has one too.", "Energies are from the Fermi level, and states are counted down to −17 eV. A shell may have gaps between its marks, so its centre is a mean and needn't be a level. Weight in a distant band can pull a mark far out, and the centre too.", "Densities of states are of both spins, and are converged to about 5%, except beside narrow peaks and in dips. Those at the Fermi level are averaged over about 0.1 eV, so beside a steep edge they take in its tail.", "The rest of the states lies in shells that aren't named, such as most elements' outer s, or in no orbital, as between the atoms. Most metals' empty p shells aren't projected on, so their neighbours' counts and shares take in part of that weight.", "The remaining notes are on the crystal's structure and ground state.", "r²SCAN can give a metal moments that are too large, or that the real one lacks, and can choose the wrong order."], "structure": {"cell": {"a": 5.252, "b": 4.622, "c": 7.215, "beta": 105.45}, "sites": [["Ti", "2e", 0.0238, 0.25, 0.3739], ["Ti", "2e", 0.6557, 0.25, 0.5769], ["Ti", "2e", 0.843, 0.25, 0.9724], ["Nb", "2e", 0.2655, 0.25, 0.7804], ["Ga", "2e", 0.4266, 0.25, 0.1903]], "relaxed_in": "r²SCAN", "starting_structure": "a calculated one from the Alexandria database"}, "values": {"filled_shells": {"Ti 3d": {"electrons_per_atom": 2.9, "centre_eV": -1.27, "lower_mark_eV": -3.0, "upper_mark_eV": -0.3}, "Nb 4d": {"electrons_per_atom": 4.4, "centre_eV": -1.6, "lower_mark_eV": -3.6, "upper_mark_eV": -0.4}, "Ga 4s": {"electrons_per_atom": 1.2, "centre_eV": -6.87, "lower_mark_eV": -7.9, "upper_mark_eV": -3.7}, "Ga 4p": {"electrons_per_atom": 2.6, "centre_eV": -2.51, "lower_mark_eV": -4.2, "upper_mark_eV": -0.7}}, "states_at_the_fermi_level_per_eV_per_atom": 0.89, "mean_states_per_eV_per_atom_in_ranges_from_the_fermi_level": {"−1.5 to 0 eV": 1.2, "−0.3 to 0 eV": 0.95, "0 to 0.3 eV": 0.74, "0 to 1.5 eV": 0.95}, "shares_at_the_fermi_level_percent": {"Ti 3d": 59, "Nb 4d": 21, "Ga 4p": 9, "Ga 4s": 1, "the rest": 10}, "states_at_the_fermi_level_per_eV_per_atom_of_its_element": {"Ti 3d": 0.88, "Nb 4d": 0.92, "Ga 4s": 0.029, "Ga 4p": 0.42}}, "ground_state": {"method": "r²SCAN", "program": "our DFT code", "energy_above_hull_meV_per_atom": 72, "magnetic_order": "ferromagnetic"}, "notes_on_the_results": {"notes": ["Within 1.5 eV of the Fermi level the density of states, per eV and atom and averaged over about 0.1 eV, is highest (1.40) at −0.80 eV. It stays above half of that from −2.33 to +0.18 eV, which reaches beyond those 1.5 eV. Within 1.5 eV of the Fermi level it is lowest (0.61) at +0.25 eV."]}, "run_times": {"this_property": ["Our DFT code, r²SCAN single point with density of states (10 atoms, 280 k-points, 1,820-point k-mesh for the density of states, spin-polarised): 2.7 min on 16 vCPUs (Intel Xeon)."]}}